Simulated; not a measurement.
{"formula": "CrN", "space_group": "Fm-3m", "property": "relaxed structure and ground state", "method": {"name": "MS2", "program": "VASP 6.6.1", "in_general": "The crystal is relaxed with density functional theory in VASP, a plane-wave PAW code, using MS2, a meta-GGA functional, with spin. DFT starts from a learned potential's guess (PET-MAD or PET-OMat) where that lies near the starting structure, and from the starting structure too where the guess goes far. A few collinear magnetic orders are tried wherever a moment survives, and the relaxation keeps the starting symmetry unless such an order lowers it. All this is at 0 K, for perfectly ordered crystals, without zero-point energy, spin–orbit coupling, a Hubbard U or long-range dispersion forces. VASP gives the energies, forces and stresses, and our own optimiser moves the atoms and the cell, with the stress corrected for the finite cutoff. In our tests, runs on one structure settled in states up to 0.17 eV per atom apart, and volumes were up to 8% too small."}, "structure": {"cell": {"a": 4.133}, "sites": [["Cr", "4a", 0, 0, 0], ["N", "4b", 0.5, 0.5, 0.5]], "relaxed_in": "MS2", "starting_structure": "a measured one from the Crystallography Open Database", "before_relaxation": {"space_group": "Fm-3m", "cell": {"a": 4.148}, "sites": [["Cr", "4a", 0, 0, 0], ["N", "4b", 0.5, 0.5, 0.5]]}}, "values": {"volume_Å3_per_atom": 8.82, "density_g_per_cm3": 6.21, "formation_energy_eV_per_atom": -0.827, "band_gap_eV": 0.62, "least_direct_gap_eV": 0.99, "magnetic_order": "antiferromagnetic", "net_spin_moment_μB_per_formula_unit": 0.0, "largest_atomic_spin_moment_μB": 2.24}, "measured": ["Measured at an unlisted temperature: a = 4.148 Å (Nolze et al., Mineralogical Magazine, 2006; COD 9016422). The relaxed volume is 1.1% smaller."], "notes_on_the_results": {"notes": ["Relaxed CrN: space group Fm-3m, 2 atoms in the primitive cell, 8.82 Å³ per atom, 6.21 g/cm³", "Neighbours: Cr has 6 N at 2.07 Å and 12 Cr at 2.92 Å [CrN₆ octahedron]. N has 6 Cr at 2.07 Å.", "Formation energy: −0.827 eV per atom, from antiferromagnetic bcc Cr (space group Im-3m) and N₂ molecules.", "Magnetism: antiferromagnetic, with no net moment. Spins are opposed in half of the Cr–Cr pairs at 2.92 Å and in 2/3 at 4.13 Å. The spins form (110) layers 1.5 Å apart, two up and two down. The pairs that N bridges at over 140° are Cr–N–Cr at 4.13 Å (180°), 2/3 opposed. The moments within atomic spheres, whose radii are about 0.4 of each atom's shortest bond and so grow with it, are Cr ±2.24 μB.", "This is the lowest state found from nine collinear starts. On the structure relaxed from parallel spins, rougher runs with fewer k-points give the states these energies in meV per Cr, by the share of Cr–Cr pairs that are opposed: 2/3 at 2.95 Å and 1/3 at 4.17 Å, −236; 7/12 at 2.95 Å and half at 4.17 Å, −221; half at 2.95 Å and all at 4.17 Å, −219; this order (half at 2.95 Å and 2/3 at 4.17 Å), −209; parallel, 0. With each relaxed and with the full k-points, this state lies 269 meV per Cr below parallel spins. The order that is lowest in the list ends 23 meV per Cr above this one. The list leaves out further states, from −208 up. In the list, the state at 0 is a metal.", "This order strains the crystal by up to 1.6% and shifts atoms by up to 0.09 Å, which is averaged out in the structure above.", "Band gap (MS2): 0.62 eV, indirect. The least direct gap is 0.99 eV. That is in the zone of the magnetic cell, which is 4 times as large as the crystal's primitive cell and folds its bands."]}, "run_times": {"this_calculation": ["VASP, MS2 single point, 16 runs: from 31 s (2 atoms, 13×13×13 k-mesh, light settings) to 11 min (8 atoms, 864 k-points, spin-polarised, light settings) on 4 vCPUs, summing to 70 min.", "VASP, MS2 single point, 2 runs (8 atoms, spin-polarised): 3.5 min (270 k-points) and 8.8 min (1,024 k-points, light settings) on 16 vCPUs (AMD EPYC).", "The learned potential PET-OMat, finite-difference Hessian to precondition DFT's relaxation, 7 runs: from 8 s (2 atoms) to 10 s (8 atoms) on 4 vCPUs (AMD EPYC), summing to 65 s.", "VASP, MS2 relaxation, 3 runs (spin-polarised): from 3.5 min (2 atoms, 18×18×18 k-mesh, 3 steps) to 4.6 min (4 atoms, 256 k-points, 4 steps) on 4 vCPUs, summing to 12 min.", "VASP, MS2 relaxation, 4 runs (8 atoms, spin-polarised): from 4.7 min (128 k-points, 4 steps) to 14 min (120 k-points, 7 steps) on 16 vCPUs (AMD EPYC), summing to 34 min.", "VASP, MS2 single point with band energies (8 atoms, 256 k-points, bands at 335 k-points, spin-polarised): 18 min on 16 vCPUs (AMD EPYC).", "Together these used 23 vCPU-hours."]}}